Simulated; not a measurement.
{"formula": "BiRuO4", "space_group": "Pc", "property": "effective masses", "method": {"name": "r²SCAN without spin–orbit coupling or phonons, as the bare bands' conductivity masses, averaged over each edge's carriers at 300 K", "program": "The DFT code and BoltzTraP2 26.3.1", "known_error": "We have no test on magnets, whose masses depend strongly on the functional."}, "notes": ["A carrier's mass is the harmonic mean over directions.", "The distance to the next band is the least at one k-point, among the states within 0.1 eV of the edge.", "Spin–orbit coupling on its heavy atoms can change the masses markedly.", "The moments are held in their order, which a real crystal may have lost at 300 K. Another order, even of nearly the same energy, can halve or double a heavy mass.", "The remaining notes are on the crystal's structure and ground state.", "The magnetic orders were compared without spin–orbit coupling, which is strong on Ru, and can change which is lowest.", "r²SCAN can choose the wrong magnetic order, or give one to a crystal that really has none."], "caution": "Some of these results are doubtful; see the notes after them.", "structure": {"cell": {"a": 5.62, "b": 5.041, "c": 5.48, "beta": 102.64}, "sites": [["Bi", "2a", 0, 0.2203, 0], ["Ru", "2a", 0.4459, 0.2597, 0.5354], ["O", "2a", 0.1081, 0.3727, 0.4154], ["O", "2a", 0.3057, 0.0336, 0.7803], ["O", "2a", 0.5471, 0.4771, 0.2892], ["O", "2a", 0.7439, 0.083, 0.6356]], "relaxed_in": "r²SCAN", "starting_structure": "a calculated one from the Alexandria database"}, "values": {"electron_mass_mₑ": 2.1, "electron_masses_by_direction_mₑ": {"at 14° from c": 1.3, "along b": 2.3, "at 14° from the normal to the bc plane": 4.4}, "electron_density_of_states_mass_mₑ": 2.5, "effective_density_of_conduction_states_at_300_K_per_cm3": 9.9e+19, "distance_to_the_next_conduction_band_of_its_spin_eV": 0.03, "hole_mass_mₑ": 1.3, "hole_masses_by_direction_mₑ": {"at 4° from [101]": 0.59, "along b": 2.5, "at 2° from [10−1]": 3.3}, "hole_density_of_states_mass_mₑ": 2.5, "effective_density_of_valence_states_at_300_K_per_cm3": 1e+20, "distance_to_the_next_valence_band_of_its_spin_eV": 0.07}, "ground_state": {"method": "r²SCAN", "program": "dft", "energy_above_hull_meV_per_atom": 67, "magnetic_order": "antiferromagnetic"}, "notes_on_the_results": {"notes": ["The gap of these bands, 0.49 eV, is well under HSE06's, 1.29, but HSE06 can overstate the gaps of such compounds, so either may be the nearer.", "The real crystal may be a metal, without these band edges.", "The magnetic cell is twice as large as the crystal's primitive cell. That folds the bands, so the next band can be the same one, brought from another wavevector.", "The remaining notes are on the crystal's structure and ground state.", "The crystal's relaxation began in space group P2_1/c with 12 atoms in the primitive cell, and didn't keep that symmetry.", "The crystal lies 67 meV per atom above another structure of this formula, one from Alexandria in space group P2_1/c.", "The pattern of the opposed spins is in doubt, since the order that was lowest in rougher runs seems to lack a change of structure by which the ground state gained.", "Without a U, the gap in r²SCAN of a compound with moments on an open d shell can be several times too narrow."]}, "run_times": {"this_property": ["r²SCAN single point with band energies, 7 runs (24 atoms, 320 k-points, spin-polarised): from 44 s (bands at 2 k-points) to 3.2 min (bands at 320 k-points) on 16 vCPUs (AMD EPYC), summing to 13 min.", "BoltzTraP2, band interpolation and Boltzmann transport (24 atoms, 16 bands, 556 irreducible k-points): 34 s on 4 vCPUs (AMD EPYC).", "Together these used 3.6 vCPU-hours."]}}